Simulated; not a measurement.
{"formula": "Ru2Rh6Pt", "space_group": "C2/m", "property": "plasma frequency and Fermi velocity", "method": {"name": "r²SCAN", "program": "The DFT code and BoltzTraP2 26.3.1", "known_error": "In our tests on 28 metals, its plasma frequencies missed the measured ones by 13% in the median and were mostly too high, most of all in the magnets Fe and FeSn, at 1.7 and 2.6 times the measured."}, "notes": ["BoltzTraP2 interpolated the bands from 9419 irreducible k-points. The sums over the Fermi surface are at 300 K, without spin–orbit coupling. The plasma frequency is Drude's, unscreened. All electrons are taken to have one mean free path λ, which isn't calculated. Correlations that make electrons heavier are left out."], "caution": "Some of these results are doubtful; see the notes after them.", "structure": {"cell": {"a": 8.535, "b": 3.805, "c": 8.081, "beta": 108.47}, "sites": [["Ru", "4i", 0.3294, 0, 0.7731], ["Rh", "4i", 0.0012, 0, 0.6668], ["Rh", "4i", 0.3303, 0, 0.4459], ["Rh", "4i", 0.3327, 0, 0.1118], ["Pt", "2a", 0, 0, 0]], "relaxed_in": "r²SCAN", "starting_structure": "a calculated one from the Alexandria database"}, "values": {"plasma_frequency_eV": 6.28, "rms_fermi_velocity_1e5_m_per_s": 4.44, "resistivity_times_mean_free_path_1e-16_ohm_m2": 6.06, "lowest_plasma_frequency_eV": 5.76, "highest_plasma_frequency_eV": 6.55, "resistivity_times_mean_free_path_along_best_axis_1e-16_ohm_m2": 5.7, "resistivity_times_mean_free_path_along_worst_axis_1e-16_ohm_m2": 6.77}, "ground_state": {"method": "r²SCAN", "program": "dft", "energy_above_hull_meV_per_atom": 23, "magnetic_order": "none"}, "notes_on_the_results": {"notes": ["The plasma frequency is 6.55 eV at 13° from the normal to the bc plane, 6.50 along b and 5.76 at 13° from c, with a root mean square of 6.28. On their own k-mesh, these sums have 1.06 states per eV and atom at the Fermi level.", "The resistivity times λ is 5.70 × 10⁻¹⁶ Ω m² along b, 5.81 at 13° from the normal to the bc plane and 6.77 at 13° from c, with a harmonic mean of 6.06.", "These figures aren't quite converged: between the two densest k-meshes that were used, the lowest, the middle and the highest plasma frequency differ by 0.20, 0.23 and 0.18 eV, and their root mean square by 3%."]}, "run_times": {"this_property": ["r²SCAN single point with band energies, 22 runs (9 atoms, 400 k-points): from 11 s (bands at 164 k-points) to 43 s (bands at 942 k-points) on 16 vCPUs, summing to 7.6 min.", "BoltzTraP2, band interpolation and Boltzmann transport, 3 runs (9 atoms): from 4 s (11 bands, 164 irreducible k-points) to 13 s (12 bands, 1,214 irreducible k-points) on 4 vCPUs (AMD EPYC), summing to 23 s.", "BoltzTraP2, band interpolation and Boltzmann transport, 2 runs (9 atoms, 12 bands): 62 s (3,494 irreducible k-points) and 4.2 min (9,419 irreducible k-points) on 32 vCPUs (AMD EPYC).", "Together these used 4.8 vCPU-hours."]}}